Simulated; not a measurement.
{"formula": "Sr3CaRhO6", "space_group": "R-3c", "property": "band gap and magnetic moments under pressure", "method": {"name": "r²SCAN, from cells of slightly less and more volume with the shape and atoms relaxed, at 0 K", "program": "dft", "known_error": "In our tests of r²SCAN on nine mostly stiff crystals without moments, the gap's dE/d ln V was on average 1.0 eV from the measured one and its dE/dP 7 meV per GPa, though a soft crystal's error per GPa can be many times that, and those tests say nothing of a magnet's slopes."}, "notes": ["The remaining notes are on the crystal's structure and ground state.", "r²SCAN can choose the wrong magnetic order, or give one to a crystal that really has none."], "caution": "Some of these results are doubtful; see the notes after them.", "values": {"gap_slope_with_pressure_meV_per_GPa": -9.5, "gap_slope_with_log_volume_eV": 1.06, "least_direct_gap_slope_with_log_volume_eV": 0.91, "log_moment_slope_with_log_volume": 0.13, "hydrostatic_bulk_modulus_GPa": 112}, "structure": {"cell": {"a": 9.716, "c": 11.435}, "sites": [["Sr", "18e", 0.3653, 0, 0.25], ["Ca", "6a", 0, 0, 0.25], ["Rh", "6b", 0, 0, 0], ["O", "36f", 0.0238, 0.1794, 0.395]], "relaxed_in": "r²SCAN", "starting_structure": "a calculated one from the Materials Cloud three-dimensional crystals database, as copied in the data set Massive Atomic Diversity"}, "ground_state": {"method": "r²SCAN", "program": "dft", "energy_above_hull_meV_per_atom": 0, "band_gap_eV": 0.12, "magnetic_order": "ferromagnetic"}, "notes_on_the_results": {"notes": ["With 1% less and more volume (steps of 0.01 in ln V), and the shape and atoms relaxed, in the same magnetic order, the pressure changes by +1.14 and −1.09 GPa, which is a bulk modulus of 112 GPa. Each 1% of volume changes a by 0.37% and c by 0.27%.", "The r²SCAN gap changes by −11 meV when squeezed and by +10 meV when stretched, so dE/d ln V is 1.06 eV and dE/dP is −9.5 meV per GPa.", "The least direct gap changes by −9 meV when squeezed and by +9 meV when stretched, so its dE/d ln V is 0.91 eV and its dE/dP is −8.2 meV per GPa.", "The integral of the spin density's size, which is 0.10 μB per atom, changes by −0.13% when squeezed and by +0.13% when stretched, so d ln m/d ln V is 0.13. The net moment doesn't change.", "A slope of under 1 eV in the volume is within the method's error, so even its sign is unsure.", "The remaining notes are on the crystal's structure and ground state.", "A distortion to a lower symmetry strains the crystal by up to 0.8% and shifts atoms by up to 0.04 Å, which is averaged out in the structure that is given.", "Without a U, the gap in r²SCAN of a compound with moments on an open d shell can be several times too narrow.", "The ground state leaves out spin–orbit coupling, which is strong on Rh, and can change or remove the moments, and with them the order and any gap."]}, "run_times": {"this_property": ["r²SCAN relaxation in a fixed cell, 7 runs (22 atoms, 128 k-points, spin-polarised): from 25 s (1 step) to 71 s (5 steps) on 16 vCPUs (AMD EPYC), summing to 5.3 min.", "r²SCAN single point with band energies, 3 runs (22 atoms, 128 k-points, bands at 133 k-points, spin-polarised): 37 to 46 s each on 16 vCPUs (AMD EPYC), summing to 2.0 min.", "Together these used 1.9 vCPU-hours."]}}